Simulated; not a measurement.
{"formula": "Rb2Co2RhS4", "space_group": "Fmmm", "property": "magnetocrystalline anisotropy and orbital moments", "method": {"name": "r²SCAN with spin–orbit coupling, by second variation with a local stand-in for r²SCAN's exchange–correlation kernel in the spins' response", "program": "dft", "known_error": "Our tests hardly cover such a crystal, and so don't give its error."}, "notes": ["These values belong to the calculated collinear order, which may well not be the real one, and another order would have others.", "Orbital moments are means over a site's atoms, within atomic spheres, in second variation, and positive where parallel to the atom's spin.", "With 4d and 5d ions we have set three insulators against measurements, whose sizes are uncertain by a factor of two or three. For SrRu₂O₆ and NaOsO₃ r²SCAN gave the measured easy axis, but a smaller size, by up to about five times, or fifteen with canting left out. For (NH₄)₂ReF₆, with rubidium standing in for its ammonium, it gave about twice the size that a powder's susceptibility suggests, and the other sign.", "The finest k-mesh has 1,000 points, with 118 empty bands and a smearing of 0.05 eV.", "The anisotropy is for 0 K, and includes the dipolar energy. We haven't tested the orbital moments against measurements.", "The remaining notes are on the crystal's structure and ground state.", "r²SCAN's large moments can open a gap in a chalcogenide or pnictide of Fe, Co or Ni that is really a metal, as FeSe is, though a real gap may also be over twice as wide.", "r²SCAN can choose the wrong magnetic order, or give one to a crystal that really has none."], "caution": "Some of these results are doubtful; see the notes after them.", "structure": {"cell": {"a": 5.756, "b": 10.114, "c": 14.04}, "sites": [["Rb", "8i", 0, 0, 0.3385], ["Co", "8e", 0.25, 0.25, 0], ["Rh", "4a", 0, 0, 0], ["S", "16m", 0, 0.1748, 0.1067]], "relaxed_in": "r²SCAN", "starting_structure": "a calculated one from the Open Quantum Materials Database"}, "values": {"anisotropy_constant_MJ_per_m3": 0.14, "anisotropy_energy_meV_per_magnetic_atom": 0.061, "easy_axis": "a", "hard_axis": "c", "direction_is_clear_of_the_known_error": null, "spin_magnetisation_T": 0.17, "orbital_moments_μB": {"spins along a": {"Co": 0.027, "Rh": 0.001, "S": 0.002}, "spins along b": {"Co": 0.016, "Rh": 0.008, "S": 0.002}}}, "ground_state": {"method": "r²SCAN", "program": "dft", "energy_above_hull_meV_per_atom": 8, "magnetic_order": "ferromagnetic", "kind_of_order_is_decided_in_this_method": false}, "notes_on_the_results": {"notes": ["These values may be far off, even in sign, since it is an insulator whose Co has 4 of one spin's d orbitals, and 2 of the other's, over 80% full.", "Spin–orbit coupling is added to the collinear state by second variation. In r²SCAN the spin moments within atomic spheres are Co 1.17, Rh 0.44, S 0.04 μB. The magnetic atoms are taken to be those of Co and Rh. Without spin–orbit coupling, and on a rough k-mesh, the gap is about 0.8 eV.", "The easiest direction comes out as a. Spins along b cost 0.061 meV per magnetic atom more, and along c, the hardest, 0.309. The barrier between the first two is K = 0.144 MJ/m³, to within about 0.002 from the k-points and their smearing. In our tests on insulators semilocal functionals have missed by as much as this K, so which direction is easiest is in some doubt.", "In meV per magnetic atom, the energy along b less that along a is made of +0.057 from spin–orbit coupling in second variation and +0.005 from the dipolar fields of every atom's moment, an anion's too (without a sample's shape). Half the change in each element's spin–orbit energy is Rb +0.001, Co +0.074, Rh −0.025, S +0.005. That splits what two elements cause together equally between them, and would add up to the first part if second order were exact.", "The anisotropy field 2|K|/M would be 2.12 T and the hardness 2.49, but no field, magnetic hardness or energy product is given as a value where μ₀M is under 0.2 T.", "The DFT code's own check of how the spins respond is poor here, so second variation may be far off a self-consistent result.", "The remaining notes are on the crystal's structure and ground state.", "The magnetic order is undecided, since the lowest states are too close to rank with confidence."]}, "run_times": {"this_property": ["r²SCAN single point with force-theorem magnetic anisotropy (9 atoms, 5×5×5 k-mesh, spin-polarised): 94 s on 4 vCPUs (Intel Xeon).", "r²SCAN single point with force-theorem magnetic anisotropy (9 atoms, 5×5×5 k-mesh, 10×10×10 k-mesh for the non-self-consistent bands, spin-polarised): 77 s on 16 vCPUs (Intel Xeon).", "pymatgen, Ewald sums of magnetic dipoles: 1 s on 4 vCPUs (AMD EPYC).", "Together these used 27 vCPU-minutes."]}}